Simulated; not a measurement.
{"formula": "As2S3", "space_group": "P-1", "property": "point defect", "of": {"defect": "F on S's site", "site": ["S", "2i", 0.311, 0.7761, 0.6228]}, "method": {"name": "DD-RSH-CAM supercell at one k-point, with the atoms held where r²SCAN+rVV10 left them after a search in PBEsol, and corrected for its size", "program": "VASP 6.6.1, with our DFT code for the band gap and the permittivities, and pydefect 0.10.1 for the correction", "known_error": "Seventeen donors' levels were 0.19 eV from measured ones on average, but the six deeper than 0.1 eV were 0.4 off and the worst 1.7."}, "notes": ["Only the nearest neighbours are listed, so longer bonds may be left out.", "The remaining notes are on the crystal's structure and ground state.", "A real form can lie above another if it is made at high pressure or temperature. DFT can also misrank two forms, as r²SCAN puts rutile above anatase, and hcp Co above bcc.", "The gap in r²SCAN+rVV10 is typically 20 to 30% too narrow, by our tests."], "caution": "Some of these results are doubtful; see the notes after them.", "structure": {"cell": {"a": 5.759, "b": 8.807, "c": 10.266, "alpha": 77.9, "beta": 76.19, "gamma": 89.85}, "sites": [["As", "2i", 0.0648, 0.1369, 0.3318], ["As", "2i", 0.1881, 0.8271, 0.1626], ["As", "2i", 0.3766, 0.6764, 0.8339], ["As", "2i", 0.3911, 0.3616, 0.6723], ["S", "2i", 0.0543, 0.2759, 0.6262], ["S", "2i", 0.0985, 0.0804, 0.1213], ["S", "2i", 0.2475, 0.4236, 0.881], ["S", "2i", 0.2427, 0.3802, 0.2523], ["S", "2i", 0.311, 0.7761, 0.6228], ["S", "2i", 0.4986, 0.1182, 0.7556]], "relaxed_in": "r²SCAN+rVV10", "starting_structure": "a measured one from the Crystallography Open Database"}, "values": {"host_band_gap_eV": 3.03, "stable_charges": [1, 0, -1], "transition_levels": [{"charges": "+1/0", "above_valence_band_eV": 1.13, "below_conduction_band_eV": 1.9}, {"charges": "0/-1", "above_valence_band_eV": 1.81, "below_conduction_band_eV": 1.23}]}, "ground_state": {"method": "r²SCAN+rVV10", "program": "our DFT code", "energy_above_hull_meV_per_atom": 6, "magnetic_order": "none"}, "notes_on_the_results": {"notes": ["Charges from +1 to −1 were calculated, in a supercell of 60 atoms whose images lie 10.5 Å apart. There, at one mean-value k-point, away from Γ, VASP relaxed eleven defect structures with PBEsol, and then, with r²SCAN+rVV10, the best at each charge that the defect held. A relaxation stops, often at its first step in the second functional, once it is predicted to gain under 4 meV more in the first or 8 meV in the second, and that gain is counted. One that runs out of steps may have up to 50 meV left. The size correction (after Kumagai and Oba) uses a static permittivity of 5.6 to 9.5 by axis. Of three sites it is on the one that is lowest at a charge of +1, by 0.12 and 0.18 eV in PBEsol. Its other charges were started only there, and on another site its levels may differ. Of the six sites that S has, only three were calculated.", "VASP then ran DD-RSH-CAM on three of the defect's structures and on the perfect cell, with the atoms held. Those are the states that were stable in r²SCAN or might become so, and the hybrid hasn't tested any other charge. The valence-band top is the perfect cell's highest level, moved by r²SCAN's step from its k-point to the true top, and the gap of 3.0 eV is DD-RSH-CAM's by our DFT code. DD-RSH-CAM's share of exact exchange falls from 100% at short range to 16% at long range, which is the inverse of the crystal's electronic permittivity, and is half way between at 0.4 Å.", "As the Fermi level rises through the gap, the defect's charge goes from +1 to 0, then −1. (+1/0) lies 1.13 eV above the valence-band top and 1.90 eV below the conduction-band bottom. (0/−1) lies 1.81 eV above the valence-band top and 1.23 eV below the conduction-band bottom.", "Counting from the valence-band top, the study from r²SCAN+rVV10's energies, in HSE06's gap of 2.6 eV, has (+1/0) at 0.93 eV; (0/−1) at 1.22 eV. That puts (+1/0) 1.70 eV and (0/−1) 1.41 eV below HSE06's conduction-band bottom.", "At a charge of +1, it has 1 As at 1.79 Å, where S had 2 As at 2.28 Å (of which 1 As is now 2.88 Å away), and lies 0.7 Å off the site, and one As atom has moved 0.9 Å away from the defect's site. At a charge of 0, with one unpaired electron and 73% of the atoms' spin on one As, it has 1 As at 1.79 Å, where S had 2 As at 2.28 Å (of which 1 As is now 3.13 Å away), and lies 1.0 Å off the site. At a charge of −1, it has 1 As at 2.01 Å, where S had 2 As at 2.28 Å (of which 1 As is now 3.08 Å away), and lies 1.4 Å off the site, and one As atom has moved 1.2 Å towards the defect's site.", "At a charge of 0, DD-RSH-CAM leaves a force of 1.2 eV/Å, net of any in the perfect cell, on an atom, so that state might gain up to some tenths of an eV by relaxing.", "The remaining notes are on the crystal's structure and ground state.", "The crystal lies 6 meV per atom above another structure of this formula, a measured one (COD 9008211) in space group P2_1/c."]}, "run_times": {"this_property": ["Our DFT code, r²SCAN DFPT permittivity and Born charges with their ground state (20 atoms, 36 k-points, further k-points of its own for the field's response): 44 s on 16 vCPUs (AMD EPYC).", "Our DFT code, RPA@r²SCAN dielectric matrix at one q-point with its ground state (20 atoms, 2 k-points, 2,060 empty bands, 150 eV screening cutoff): 2.1 min on 16 vCPUs (AMD EPYC).", "Our DFT code, DD-RSH-CAM single point (20 atoms, 24 k-points): 2.8 min on 32 vCPUs (AMD EPYC).", "Our DFT code, DD-RSH-CAM's screened stand-in single point with band energies (20 atoms, 24 k-points, bands at 4 k-points): 3.7 min on 32 vCPUs (AMD EPYC).", "Our DFT code, r²SCAN single point (20 atoms, 24 k-points): 14 s on 4 vCPUs (AMD EPYC).", "Our DFT code, r²SCAN single point (20 atoms, 84 k-points): 11 s on 16 vCPUs (AMD EPYC).", "Our DFT code, r²SCAN single point with band energies, 4 runs (20 atoms): from 8 s (24 k-points, bands at 30 k-points) to 17 s (24 k-points, bands at 85 k-points) on 16 vCPUs (AMD EPYC), summing to 44 s.", "Our DFT code, HSE06 single point with band energies (20 atoms, 24 k-points, bands at 3 k-points): 2.2 min on 32 vCPUs (AMD EPYC).", "Our DFT code, r²SCAN DFPT Γ-point phonons, permittivity and Born charges with their ground state (20 atoms, 36 k-points, further k-points of its own for the field's response): 1.7 min on 16 vCPUs (AMD EPYC).", "pydefect, finite-size charge corrections, 12 runs: 2 to 3 s each on 4 vCPUs, summing to 25 s.", "Its runs, timed or not, include those on the perfect crystal, and the semilocal search for the defect's structures."]}}